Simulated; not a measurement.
{"formula": "KCaAsI6", "space_group": "P312", "property": "refractive index and optical absorption", "method": {"name": "r²SCAN+rVV10 by independent particles, moved to HSE06's gap, without excitons, local fields, phonons or spin–orbit coupling", "program": "dft", "known_error": "In our tests on 54 crystals with direct gaps over 1.2 eV, it missed the refractive index measured below the gap by 3% on average, while Abbe numbers were about a quarter too high, and absorption near the edge was often only half the measured."}, "notes": ["If p, d or f levels of I form a band edge, spin–orbit coupling mixes them, which can brighten a weak or forbidden transition, though not one that parity forbids.", "The onsets share the error of HSE06's gap. In our tests on 150 semiconductors to which it gave 1 to 4 eV, HSE06 missed the measured gap by 0.3 eV on average, and was up to about 1 eV too narrow in ionic ones.", "Coordinates of k are in the reciprocal axes of the conventional cell.", "The remaining notes are on the crystal's structure and ground state.", "The gap of a halide in r²SCAN+rVV10 is typically 25 to 35% too narrow, by our tests.", "With spin–orbit coupling a gap in r²SCAN+rVV10 is usually too narrow, so it needn't be nearer the real one than the gap without."], "caution": "Some of these results are doubtful; see the notes after them.", "structure": {"cell": {"a": 7.717, "c": 7.342}, "sites": [["K", "1a", 0, 0, 0], ["Ca", "1d", "1/3", "2/3", 0.5], ["As", "1f", "2/3", "1/3", 0.5], ["I", "6l", 0.3772, 0.022, 0.7321]], "relaxed_in": "r²SCAN+rVV10", "starting_structure": "a calculated one from the Alexandria database"}, "values": {"refractive_index_at_long_wavelengths": 2.24, "electronic_permittivity": 5.0, "refractive_index_at_589_nm": 2.44, "refractive_index_at_589_nm_by_polarisation": {"across c": 2.45, "along c": 2.4}, "birefringence_at_long_wavelengths": 0.028, "birefringence_at_589_nm": 0.048, "abbe_number": 7.3, "onset_of_direct_absorption_at_1_per_μm_eV": 3.23, "onset_above_band_gap_eV": 0.02, "onset_of_direct_absorption_at_10_per_μm_eV": 3.32, "direct_absorption_at_589_nm_per_μm": 0, "efficiency_of_an_ideal_solar_cell_0.5_μm_thick_by_direct_absorption_percent": 2.6}, "ground_state": {"method": "r²SCAN+rVV10", "program": "dft", "energy_above_hull_meV_per_atom": 53, "magnetic_order": "none"}, "notes_on_the_results": {"notes": ["Every transition is moved up by 0.54 eV, which makes the least direct gap 3.23 eV, as in HSE06. That is also its band gap, to within 0.02 eV.", "The transition across r²SCAN+rVV10's least direct gap, at a point near k = (0.23, 0.22, 0.28), is weak: its Kane energy 2|p|²/m is 0.41 eV, as a mean over polarisations (0.60 across c and 0.01 along c). The first transition at that point whose mean Kane energy is 1 eV or more lies 0.22 eV higher. But absorption is strong just above that gap, so the transition across the least direct gap doesn't describe the edge.", "The polarisations' onsets lie close together: their spread, from where one reaches 1 per μm to where all do, is 0.06 eV.", "Up to 10 eV, the mean ε₂, smoothed by 0.1 eV, has peaks of 9.7 at 3.7 eV, 12 at 4.3 eV and 5.1 at 8.1 eV.", "Spin–orbit coupling, which is left out, narrows the least direct gap by 0.29 eV, and may move the onsets by as much."]}, "run_times": {"this_property": ["HSE06 single point with band energies (9 atoms, 3×3×3 k-mesh, bands at 6 k-points): 49 s on 16 vCPUs (Intel Xeon).", "r²SCAN+rVV10 single point with independent-particle optics (9 atoms, 4×4×4 k-mesh, 136 bands, k·p interpolation between the k-points): 87 s on 4 vCPUs (Intel Xeon).", "r²SCAN+rVV10 single point with independent-particle optics (9 atoms, 4×4×4 k-mesh, 1 k-point for the optics, 30 empty bands): 57 s on 4 vCPUs (Intel Xeon).", "Together these used 23 vCPU-minutes."]}}